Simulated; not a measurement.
{"formula": "Ag(AsF6)2", "space_group": "P-1", "property": "surface energy and band edges", "of": {"face": "(2 -1 0)", "termination": "2 F (out of AgAs2F12), with AgAs2F10 (out of AgAs2F12) at 1.70 Å and AgAs2F12 at 3.48 Å beneath it as cut"}, "method": {"name": "r²SCAN+rVV10 on a slab, with HSE06 for the band edges that are marked so", "program": "dft", "known_error": "Magnets with a gap are untested, and on ten faces of other crystals ionisation energies were on average 0.8 eV too low in r²SCAN and 0.4 eV off in HSE06, and up to 1.7 and 1.1 too low."}, "notes": ["The slab was started in the crystal's magnetic order, and no other was tried at the face.", "The band edges are the crystal's own, and leave out the face's states in the gap.", "Layers, chains or molecules can stay where the learned potential left them, with forces under the limit, so the outer atoms' moves are unsure.", "The moments are sizes, for each element's outermost atoms, however deep those lie. Each is within a sphere whose radius is about 0.4 of its atom's shortest bond, so a change in that bond at the face changes the value by that alone.", "The cut isn't flat, but goes round some atoms.", "The cut breaks 5.7 Ag–F (2.14 to 2.48 Å) bonds per nm², for the two new faces together.", "The slab's atoms weren't shaken in DFT, so any distortion that orders the orbitals at the face may have been missed. In our tests with a U on six faces whose ions have a choice of orbitals, shaking lowered two surface energies, by 12 and 23%.", "The slab is bare and stoichiometric. A learned potential (PET-OMat) chose its cut and starting positions, from which r²SCAN+rVV10 relaxed it, with its middle held. A reconstruction may have been missed.", "The remaining notes are on the crystal's structure and ground state.", "Without a U, the gap in r²SCAN+rVV10 of a compound with moments on an open d shell can be several times too narrow.", "r²SCAN+rVV10 can choose the wrong magnetic order, or give one to a crystal that really has none."], "caution": "Some of these results are doubtful; see the notes after them.", "values": {"surface_energy_J_per_m2": 0.27, "ionisation_energy_eV": 9.91, "electron_affinity_eV": 8.79, "ionisation_energy_hse06_eV": 11.31, "electron_affinity_hse06_eV": 8.32, "gap_at_face_eV": 0.98, "empty_surface_states_below_conduction_bottom_eV": 0.15, "tensile_surface_stress_averaged_over_directions_N_per_m": 0.1, "outer_atoms_move_out_from_slab_middle_A": {"F": {"least": 0.09, "greatest": 0.33}}, "moment_within_spheres_of_topmost_atoms_μB": {"Ag": 0.56}, "their_moment_within_spheres_in_the_crystal_μB": {"Ag": 0.61}}, "structure": {"cell": {"a": 4.98, "b": 5.142, "c": 8.286, "alpha": 75.84, "beta": 88.8, "gamma": 67.5}, "sites": [["Ag", "1a", 0, 0, 0], ["As", "2i", 0.2451, 0.5225, 0.7332], ["F", "2i", 0.1174, 0.271, 0.2671], ["F", "2i", 0.1862, 0.2899, 0.6383], ["F", "2i", 0.2154, 0.2889, 0.9359], ["F", "2i", 0.2946, 0.7476, 0.5606], ["F", "2i", 0.3119, 0.7319, 0.8654], ["F", "2i", 0.3842, 0.688, 0.2285]], "relaxed_in": "r²SCAN+rVV10", "starting_structure": "a guess, made by putting other elements into another crystal's structure, and relaxing or resizing it with learned potentials", "slab": {"atoms": 135, "thickness_A": 16.1, "surface_cell": {"a": 8.29, "b": 13.03, "gamma": 101.6}}}, "ground_state": {"method": "r²SCAN+rVV10", "program": "dft", "energy_above_hull_meV_per_atom": 0, "magnetic_order": "ferromagnetic", "kind_of_order_is_decided_in_this_method": false}, "notes_on_the_results": {"notes": ["Relaxing moves F atoms by up to 1.7 Å, so the values are of a face that has rearranged, and may no longer end as it was cut.", "The remaining notes are on the crystal's structure and ground state.", "The magnetic order is undecided, since the lowest states are too close to rank with confidence."]}, "run_times": {"this_property": ["The learned potential PET-OMat, first guess at the structure, which DFT may not use (15 atoms): 12 s on 4 vCPUs (AMD EPYC).", "The learned potential PET-OMat, screening and relaxations of candidate slabs, 4 runs: from 2.6 min (at most 96 atoms, 1 face) to 8.1 min (at most 96 atoms, 13 faces) on 16 vCPUs (AMD EPYC), summing to 22 min.", "r²SCAN+rVV10 relaxation in a fixed cell, 6 runs (spin-polarised, cell with vacuum): from 30 s (30 atoms, 16 k-points, 5 steps) to 3.2 min (135 atoms, 4 k-points, 6 steps) on 16 vCPUs (AMD EPYC), summing to 8.4 min.", "r²SCAN+rVV10 single point, 13 runs (spin-polarised): from 9 s (15 atoms, 72 k-points) to 3.3 min (135 atoms, 12 k-points, cell with vacuum) on 16 vCPUs, summing to 10 min.", "r²SCAN+rVV10 single point with band energies, 4 runs (spin-polarised): from 6 s (15 atoms, 40 k-points, bands at 1 k-point) to 6.7 min (135 atoms, 12 k-points, bands at 17 k-points, cell with vacuum) on 16 vCPUs (AMD EPYC), summing to 10 min.", "HSE06 single point with band energies (15 atoms, 40 k-points, bands at 2 k-points, spin-polarised): 46 s on 16 vCPUs (AMD EPYC).", "HSE06 single point, 3 runs (spin-polarised, cell with vacuum): from 72 s (30 atoms, 9 k-points) to 9.2 min (90 atoms, 4 k-points) on 16 vCPUs (AMD EPYC), summing to 12 min.", "Together these used 17 vCPU-hours.", "These runs were for 3 cuts of its faces together."]}}